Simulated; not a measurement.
{"material": "amorphous Ge₁₆Sb₁₃Te₄₂Se₂₉", "family": "selector and phase-change alloys", "design": {"base": "Te", "second": "Se", "second_percent": 29, "third": "Ge", "third_percent": 16, "fourth": "Sb", "fourth_percent": 13}, "nominal_atomic_percent": {"Ge": 16.0, "Sb": 13.0, "Se": 29.0, "Te": 42.0}, "method": "One cell of this glass, which learned potentials quenched from the melt and DFT then relaxed. One cell's values scatter about the glass's. The melts were cooled under a load, which was chosen to bring six trial glasses near their measured densities. So fast a quench leaves more disorder than a real glass has, and the composition may really crystallise or unmix. VASP then calculated the cells in r²SCAN+rVV10 at one k-point, without spin. A cell counts as relaxed if no force is over 0.15 eV/Å. A learned potential proposes how the ions follow a strain or a field, and directions in which it slides are pinned. That can leave one cell's modulus a fifth too high. The moduli are Voigt's averages, an upper bound. Neighbours are counted within 0.4 Å of the sum of their covalent radii but not across four-membered rings, and their means are over the atoms. The mean bond length averages each kind of bond's median. The formation energy is from the elements' crystals and molecules, whose runs had their own cutoff and k-meshes, with no correction. The electrons' responses are plain r²SCAN's. The spectrum is of independent electrons on a finer mesh, with the empty bands raised by HSE06's shift. Tauc's line is fitted where α is 100,000 to 400,000 per cm. The index is at 1550 nm, from that spectrum alone. The index leaves out the defects' absorption, below the Tauc gap or under 0.25 eV in r²SCAN. A nearly gapless cell's index can be a fifth from the others'.", "check_against_measurements": {"summary": "Against measurements on chalcogenide films and glasses, this method's mean error, and its root-mean-square error in a change, were: density 3% low and 4% (32 cases, and 1 with no value); Young's modulus 14% low and 20% (32 cases); index 7% high and 11% (18 cases); dielectric constant κ 4% high and 24% (8 cases, and 2 with no value); Tauc gap 22% low and 29% (27 cases). Over amorphous materials of all sorts, they were 1% high and 2% for 50 bond lengths, and 1% high and 13% for 53 coordination numbers. Between like materials the Tauc gap did no better than predicting no change. There were too few cases to judge dielectric constant κ. No formation energy or thermal conductivity was compared.", "properties": {"density": {"bar": "met", "least_change_taken_as_resolved": "10%"}, "Young's modulus": {"bar": "missed, with an error in a change of 20%, against a bar of 13% and 44% for predicting no change", "least_change_taken_as_resolved": "22%"}, "refractive index": {"bar": "missed, with an error in a change of 11%, against a bar of 3.5% and 22% for predicting no change", "least_change_taken_as_resolved": "13%"}, "mean bond length": {"bar": "missed, with an error in a change of 2.7% among films, against a bar of 2% and 22% for predicting no change", "least_change_taken_as_resolved": "4%"}, "mean coordination number": {"bar": "missed, with an error in a change of 13% (15% among films), against a bar of 10% and 69% for predicting no change", "least_change_taken_as_resolved": "17%"}}, "failed": {"Tauc gap, between like materials": "an error in a change of 29%, against a bar of 9% and 24% for predicting no change"}}, "atoms_in_the_cell": {"Ge": 16, "Sb": 14, "Se": 30, "Te": 43}, "density_g_per_cm3": 5.194, "youngs_modulus_gpa": 15.297, "mean_coordination": 2.505, "mean_bond_length_angstrom": 2.635, "formation_energy_ev_per_atom": -0.057, "static_dielectric_constant": 23.449, "refractive_index": 3.578, "tauc_gap_ev": 0.934, "bulk_modulus_gpa": 13.895, "shear_modulus_gpa": 5.809, "electronic_dielectric_constant": 11.726, "hse06_gap_between_levels_at_gamma_ev": 1.292, "failures": [], "structure_from_the_learned_potential": {"cubic_cell_side_angstrom": 14.968, "positions_angstrom": {"Ge": [[2.252, 10.235, 6.835], [4.1, 6.896, 0.292], [1.609, 7.624, 12.896], [2.882, 13.538, 8.969], [14.859, 13.491, 11.009], [10.816, 2.701, 12.389], [8.857, 10.646, 11.05], [5.128, 6.567, 11.551], [10.153, 8.964, 2.568], [8.854, 7.539, 10.158], [10.58, 13.343, 13.145], [9.191, 5.662, 13.451], [7.572, 7.257, 0.592], [1.719, 5.163, 13.016], [3.146, 2.942, 4.052], [0.948, 2.851, 1.315]], "Sb": [[8.766, 0.704, 5.435], [4.955, 12.612, 4.857], [13.665, 9.449, 4.536], [5.185, 0.935, 9.706], [4.084, 11.37, 0.872], [2.535, 14.674, 1.66], [5.264, 3.764, 2.567], [14.251, 2.027, 11.832], [11.001, 0.888, 9.256], [3.481, 13.355, 12.891], [1.367, 7.05, 8.89], [7.203, 13.217, 12.642], [8.478, 11.782, 4.045], [5.682, 8.676, 5.916]], "Se": [[11.044, 9.66, 4.642], [3.186, 8.245, 11.246], [3.107, 0.552, 4.062], [7.476, 4.943, 14.967], [12.259, 1.032, 13.244], [1.825, 12.092, 10.585], [9.221, 10.832, 1.49], [1.163, 4.064, 3.35], [4.45, 6.244, 2.53], [11.781, 3.262, 10.277], [2.088, 8.112, 0.224], [4.987, 13.769, 0.244], [1.977, 11.702, 14.387], [7.09, 9.054, 10.735], [8.537, 5.398, 11.214], [4.445, 10.091, 7.725], [5.289, 11.473, 12.388], [5.22, 13.354, 9.048], [5.958, 10.416, 3.815], [0.542, 9.438, 8.288], [5.764, 8.428, 14.579], [4.072, 5.1, 13.668], [5.41, 0.636, 12.229], [2.864, 12.168, 3.077], [1.761, 3.885, 11.051], [2.53, 0.842, 9.514], [8.975, 11.192, 13.351], [9.355, 7.963, 14.092], [11.217, 4.561, 13.87], [8.367, 12.824, 10.23]], "Te": [[8.349, 1.816, 8.987], [9.671, 14.019, 0.724], [11.639, 7.331, 1.151], [14.481, 10.2, 1.931], [8.514, 6.386, 7.818], [2.812, 6.424, 5.879], [10.936, 2.331, 6.768], [14.731, 4.423, 14.563], [14.801, 3.383, 7.614], [13.239, 2.033, 5.1], [14.279, 0.502, 9.359], [5.766, 6.442, 8.386], [11.792, 1.511, 2.663], [13.182, 6.476, 3.285], [10.921, 9.177, 10.349], [3.265, 2.228, 0.363], [14.726, 5.972, 6.666], [10.669, 12.814, 7.361], [6.819, 4.65, 4.908], [12.681, 11.813, 13.834], [0.473, 14.745, 13.208], [9.288, 2.581, 3.386], [12.953, 12.476, 1.613], [3.175, 3.279, 6.647], [5.914, 2.631, 6.527], [8.024, 7.493, 3.135], [2.223, 8.904, 4.589], [4.207, 4.5, 9.972], [14.273, 8.649, 12.426], [8.135, 9.586, 7.012], [7.465, 12.313, 6.802], [14.033, 12.295, 4.797], [11.189, 5.703, 5.037], [8.357, 1.779, 12.285], [13.492, 12.575, 7.5], [1.845, 12.854, 6.656], [13.876, 6.743, 10.479], [14.643, 0.614, 1.688], [12.667, 12.144, 10.753], [6.886, 14.041, 3.263], [12.025, 6.89, 7.387], [8.476, 1.495, 0.127], [10.82, 13.785, 4.707]]}}, "structure_relaxed_by_dft": {"cubic_cell_side_angstrom": 15.079, "positions_angstrom": {"Ge": [[2.33, 9.941, 6.757], [4.155, 6.757, 0.239], [1.629, 7.592, 13.034], [2.716, 13.128, 9.045], [14.903, 13.749, 11.341], [10.945, 2.647, 12.582], [8.809, 10.7, 11.34], [5.242, 6.372, 11.774], [10.481, 9.175, 2.498], [8.863, 7.647, 10.288], [10.799, 14.096, 13.011], [9.333, 5.668, 13.591], [7.638, 7.457, 0.424], [1.594, 5.122, 13.035], [3.192, 2.893, 4.066], [0.889, 2.983, 1.422]], "Sb": [[9.074, 1.211, 5.665], [4.621, 13.038, 4.647], [13.71, 9.859, 4.485], [5.498, 15.004, 9.433], [4.321, 11.575, 0.71], [2.196, 14.793, 1.627], [5.379, 3.598, 2.583], [14.551, 2.252, 11.924], [11.217, 0.77, 9.359], [3.504, 13.309, 12.81], [1.465, 6.922, 9.147], [7.321, 13.429, 12.873], [8.304, 12.348, 4.188], [5.947, 8.902, 5.701]], "Se": [[11.093, 9.606, 4.73], [3.243, 8.052, 11.337], [2.816, 0.508, 4.095], [7.579, 5.097, 0.07], [12.326, 0.938, 13.561], [1.292, 12.005, 10.617], [10.31, 11.438, 1.688], [1.31, 4.238, 3.403], [4.697, 6.123, 2.453], [12.053, 3.258, 10.56], [2.123, 7.942, 0.286], [4.659, 14.126, 0.061], [2.231, 11.468, 14.301], [7.08, 9.066, 10.997], [8.828, 5.457, 11.287], [4.5, 9.737, 7.675], [5.552, 11.521, 12.922], [4.935, 12.466, 9.512], [5.944, 10.811, 3.855], [0.682, 9.258, 8.321], [5.68, 8.429, 14.561], [3.978, 4.951, 13.723], [5.536, 0.378, 11.96], [2.782, 12.198, 2.918], [1.644, 3.743, 11.118], [2.886, 0.4, 9.181], [8.989, 11.169, 13.644], [9.522, 8.0, 14.102], [11.246, 4.419, 14.174], [8.292, 12.871, 10.447]], "Te": [[8.653, 2.035, 9.121], [9.268, 14.687, 0.63], [11.706, 7.14, 1.326], [14.324, 9.873, 1.704], [8.366, 6.608, 7.9], [2.819, 6.379, 5.809], [11.181, 2.58, 7.143], [14.767, 4.466, 14.721], [14.903, 3.32, 7.5], [13.523, 2.019, 5.517], [14.556, 0.574, 9.563], [5.648, 6.465, 8.617], [11.181, 1.132, 2.042], [13.236, 6.415, 3.487], [10.843, 9.378, 10.351], [3.16, 2.181, 0.432], [14.908, 6.037, 6.776], [10.92, 13.27, 7.4], [6.917, 4.657, 4.849], [11.769, 11.87, 14.575], [0.813, 15.027, 13.36], [9.373, 2.811, 3.335], [14.146, 12.52, 1.023], [3.345, 3.3, 6.653], [6.046, 2.723, 6.6], [8.118, 8.031, 2.9], [2.215, 8.793, 4.455], [5.02, 4.245, 10.081], [14.583, 8.925, 12.484], [8.089, 10.026, 7.201], [7.4, 12.713, 6.82], [13.874, 12.707, 4.441], [11.225, 5.678, 5.289], [8.444, 1.907, 12.157], [13.713, 12.719, 7.268], [1.831, 12.533, 6.648], [14.067, 6.877, 10.716], [14.55, 0.927, 2.032], [12.635, 12.509, 11.434], [6.676, 14.401, 3.152], [12.185, 6.927, 7.566], [7.68, 1.671, 14.962], [10.955, 14.378, 4.723]]}}, "run_times": ["melt and quench on a learned NEP in LAMMPS, and an anneal on PET-MAD-S 1.6, 6 runs (97 to 103 atoms): 638 to 697 s each on 4 vCPUs (Intel Xeon).", "r²SCAN+rVV10 relaxation in VASP, 6 runs (97 to 103 atoms): 475 to 2,628 s each on 16 vCPUs (AMD EPYC, Intel Xeon).", "r²SCAN response to a field in VASP, with no result: 143 s on 16 vCPUs (AMD EPYC).", "r²SCAN+rVV10 elastic constants in VASP, 6 runs (97 to 103 atoms): 892 to 1,476 s each on 16 vCPUs (AMD EPYC, Intel Xeon).", "HSE06 levels in VASP, 4 runs (97 to 103 atoms): 194 to 997 s each on 16 vCPUs (AMD EPYC, Intel Xeon).", "r²SCAN optical spectrum in VASP, 4 runs (97 to 103 atoms): 585 to 870 s each on 16 vCPUs (AMD EPYC, Intel Xeon).", "r²SCAN response to a field in VASP, 3 runs (97 to 103 atoms): 2,063 to 2,217 s each on 16 vCPUs (AMD EPYC, Intel Xeon).", "r²SCAN+rVV10 force constants in VASP, 3 runs (97 to 103 atoms): 730 to 1,179 s each on 16 vCPUs (AMD EPYC)."]}